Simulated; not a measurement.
{"formula": "Ag5Ga2Sn", "space_group": "Immm", "property": "Bader charges", "method": {"name": "r²SCAN, with Bader's analysis of the density", "program": "our DFT code", "known_error": "In our tests on over 100 crystals, our DFT code's and VASP's mean charges of an element differed by 0.01 e in the median, and by about 0.3 e at most, in perchlorates, where our DFT code's match a calculation with all the electrons."}, "notes": ["A Bader charge is not an oxidation state: in a salt it's usually smaller, and in an alloy it also counts how the atoms share the space.", "Our own script averages the atoms' charges, and gives any maximum of the density on a bond between two like atoms of a non-metal or metalloid to those atoms.", "Electrons between the atoms, as in an electride, count as an atom's unless the density has a maximum there.", "The values leave out spin–orbit coupling.", "The remaining notes are on the crystal's structure and ground state.", "r²SCAN puts grey tin, the reference for Sn, about 0.1 eV per atom too far below white tin, the metal (against the real difference in Mehl et al., arXiv:2010.07168). So a metal's formation energy can be about 0.1 eV too high for each Sn atom, as our fit to measured intermetallics also finds, with a wide scatter. That changes its energy above the hull only where elemental Sn is a competing phase."], "structure": {"cell": {"a": 3.049, "b": 8.872, "c": 10.833}, "sites": [["Ag", "2a", 0, 0, 0], ["Ag", "8l", 0, 0.271, 0.3651], ["Ga", "4i", 0, 0, 0.2469], ["Sn", "2d", 0.5, 0, 0.5]], "relaxed_in": "r²SCAN", "starting_structure": "a calculated one from the Alexandria database"}, "values": {"mean_charges_e": {"Ag": -0.1, "Ga": 0.18, "Sn": 0.13}, "mean_basin_volumes_Å3": {"Ag": 18.2, "Ga": 16.1, "Sn": 23.1}}, "ground_state": {"method": "r²SCAN", "program": "our DFT code", "energy_above_hull_meV_per_atom": 82, "magnetic_order": "none"}, "run_times": {"this_property": ["Our DFT code, r²SCAN single point with Bader charges (8 atoms, 576 k-points): 33 s on 4 vCPUs (Intel Xeon)."]}}